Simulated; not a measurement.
{"formula": "Ta5Sb", "space_group": "Cmmm", "property": "orbital make-up of the electronic states", "method": {"name": "r²SCAN, with Löwdin's projections of the states", "program": "our DFT code", "known_error": "In our tests on 61 crystals, our DFT code and VASP agreed within 0.05 eV on a centre and 1 point on a share nine times in ten, but another choice of orbitals often changes a share by 10 to 60% of itself, and typically moves a centre by 0.1 eV, or by 0.3 for an early metal's d and 0.7 for a metal's p."}, "notes": ["Our DFT code projects the states on free atoms' orbitals, made orthogonal by Löwdin's method, and our own script averages over energy, so counts and shares are approximate.", "A shell's centre is the mean energy of the middle 80% of its filled states, over all its element's atoms, and its marks are the means around their 10% and 90% points. Its count includes its share of the bonds, so a formally empty shell has one too.", "Energies are from the Fermi level, and states are counted down to −17 eV. A shell may have gaps between its marks, so its centre is a mean and needn't be a level. Weight in a distant band can pull a mark far out, and the centre too.", "Densities of states are of both spins, and are converged to about 5%, except beside narrow peaks and in dips. Those at the Fermi level are averaged over about 0.1 eV, so beside a steep edge they take in its tail.", "The rest of the states lies in shells that aren't named, such as most elements' outer s, or in no orbital, as between the atoms. Most metals' empty p shells aren't projected on, so their neighbours' counts and shares take in part of that weight.", "These states are calculated without spin–orbit coupling, which would split Sb 5p and Ta 5d."], "structure": {"cell": {"a": 4.585, "b": 13.615, "c": 3.537}, "sites": [["Ta", "2a", 0, 0, 0], ["Ta", "4i", 0, 0.3288, 0], ["Ta", "4j", 0, 0.1626, 0.5], ["Sb", "2c", 0.5, 0, 0.5]], "relaxed_in": "r²SCAN", "starting_structure": "a calculated one from the Alexandria database"}, "values": {"filled_shells": {"Ta 5d": {"electrons_per_atom": 4.1, "centre_eV": -2.07, "lower_mark_eV": -4.7, "upper_mark_eV": -0.5}, "Sb 5s": {"electrons_per_atom": 1.4, "centre_eV": -11.09, "lower_mark_eV": -12.1, "upper_mark_eV": -6.9}, "Sb 5p": {"electrons_per_atom": 3.5, "centre_eV": -4.67, "lower_mark_eV": -6.8, "upper_mark_eV": -1.7}}, "states_at_the_fermi_level_per_eV_per_atom": 0.67, "mean_states_per_eV_per_atom_in_ranges_from_the_fermi_level": {"−1.5 to 0 eV": 1.07, "−0.3 to 0 eV": 0.56, "0 to 0.3 eV": 0.62, "0 to 1.5 eV": 0.6}, "shares_at_the_fermi_level_percent": {"Ta 5d": 88, "Sb 5p": 1, "Sb 5s": 1, "the rest": 10}, "states_at_the_fermi_level_per_eV_per_atom_of_its_element": {"Ta 5d": 0.71, "Sb 5s": 0.026, "Sb 5p": 0.052}}, "ground_state": {"method": "r²SCAN", "program": "our DFT code", "energy_above_hull_meV_per_atom": 71, "magnetic_order": "none"}, "notes_on_the_results": {"notes": ["Within 1.5 eV of the Fermi level the density of states, per eV and atom and averaged over about 0.1 eV, is highest (1.56) at −1.30 eV. It stays above half of that from −1.78 to −0.33 eV, which reaches beyond those 1.5 eV. Within 1.5 eV of the Fermi level it is lowest (0.45) at +0.70 eV."]}, "run_times": {"this_property": ["Our DFT code, r²SCAN single point with density of states (6 atoms, 640 k-points, 4,275-point k-mesh for the density of states): 20 s on 16 vCPUs (AMD EPYC)."]}}